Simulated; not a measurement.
{"material": "amorphous SiO₂/largely crystalline HfO₂ with an oxide layer of 50% B and 50% P", "family": "dipole layers between amorphous silica and largely crystalline hafnia", "design": {"dopant": "P", "codopant": "B", "share": 50}, "added_cations_1e14_per_cm2": {"B": 3.63, "P": 3.63}, "method": "Learned potentials made this structure. NEP89 quenched the two films, and PET-MAD relaxed them, and then, with every mass set to 25 u, melted the middle of the stack at 5000 K, held it at 3200 K for 4.5 ps, cooled it to 1400 K in 9 ps and then to 100 K, and relaxed it. r²SCAN at 500 eV (PAW, Γ point, dipole correction) then relaxed it for up to 12 steps, towards 0.12 eV/Å. Atoms tagged 0 stayed where the potentials put them, and those tagged 2 moved as one body. The undoped stacks' and crystalline oxides' values were calculated beforehand in the DFT code, with the same PAW files. A threshold shift is the vacuum step of a blank, which is the same stack with a layer of HfO₂, less this stack's. In trials with P alone, no chain of bonds joined the silica to the hafnia in 3 of 16 cells. The shift of such a cell is that of two separate faces with the oxide between them, and not of a bonded gate stack.", "check_against_measurements": "This method missed its check: for six elements, differences between mean shifts were 0.32 V off, where 0.25 was allowed and predicting no change gives 0.44. That supports a large change's direction, and not its size. The other quantities are unchecked. No measured shift was compared for B. No measured shift was compared for P.", "limits": "There is no silicon channel, gate metal or fixed charge, and the layer was put at the interface by hand. The potentials have no explicit long-range electrostatics. PET-MAD's energies favour large dipoles more than r²SCAN's do, so it probably exaggerates differences between layers. The slab's free faces can set its gap. The melt's height is fixed by an assumed volume for each oxide, which the added thickness mostly repeats.", "note": "This is one small glass. Its step scatters from glass to glass by 0.6 to 1.2 V, depending on the layer, so only the mean of many is a prediction. A state's shares are as the DFT code divides it among the atoms, and another division would give other shares.", "zero_of_the_shifts": "The blank only adds HfO₂ to HfO₂, which should shift nothing, yet its vacuum step lies 0.26 ± 0.05 V from that of the stack with no layer, for an unknown cause. So the zero of these shifts is unsure by about that much, and those from the blank were mostly more negative than the measured ones.", "threshold_shift_of_all_cells_V": {"mean": -0.343, "standard_error": 0.113, "cells": 126, "mean_from_the_stack_with_no_layer": -0.078}, "r2SCAN": {"vacuum_step_hafnia_less_silica_eV": -1.833, "slab_gap_eV": 4.218, "highest_filled_state_shares": {"Si": 0.0, "O": 0.95, "Hf": 0.04, "P": 0.0, "B": 0.0}, "lowest_empty_state_shares": {"Si": 0.0, "O": 0.37, "Hf": 0.62, "P": 0.0, "B": 0.0}, "threshold_shift_V": 0.437, "largest_force_left_eV_per_angstrom": 0.116, "dopants": {"B": {"effective_coordination_number": 2.98, "oxygen_bond_angstrom": 1.365, "share_of_its_oxygens_on_Si": 0.55, "share_of_its_oxygens_on_Hf": 0.27}, "P": {"effective_coordination_number": 3.94, "oxygen_bond_angstrom": 1.539, "share_of_its_oxygens_on_Si": 0.07, "share_of_its_oxygens_on_Hf": 0.8}}, "Si_O_Si_bridges": 44, "oxygens_on_one_Si": 8, "O_O_bonds": 0}, "structure_from_the_learned_potentials": {"cell_angstrom": [10.5, 10.5, 29.0], "elements": "Si O O Si O O O O O O O O O O Si O O O O Si O Si O Si O O O Si O O Si O Si Si O O O O O Si O O Si Si Si Si Si O O O O O O Si Si O O O Si Si Si Si O O O O O O Si Si O O O O Hf O O Hf Hf O O Hf O O O O O Hf Hf O O Hf Hf O O Hf O O O O O Hf O O O Hf Hf Hf O O Hf O O O Hf O O O O O O O O Hf O Hf Hf Hf Hf O O O O O O O O Hf Hf Hf Hf O O O O O O O O P O O O B B O O B P O O O O P B O P O", "tags": "100111110011010010000000101011011001100100010100000110010011110011111001221221222221111112221121211121212221121212221122112211212111221212221111111111111111111111111111", "positions_angstrom": [[5.278, 4.783, 9.53], [6.033, 1.217, 6.094], [3.886, 8.082, 8.41], [3.234, 4.868, 11.381], [0.115, 2.633, 10.709], [8.781, 6.08, 16.119], [0.082, 0.566, 9.173], [6.168, 3.421, 9.53], [4.447, 2.524, 7.821], [1.002, 2.716, 5.058], [2.312, 10.23, 14.037], [7.938, 2.178, 10.936], [8.086, 0.843, 7.78], [1.537, 7.782, 9.609], [3.244, 1.565, 8.351], [6.092, 9.52, 7.626], [3.069, 6.472, 11.357], [9.304, 9.105, 7.829], [6.905, 5.936, 5.823], [1.547, 9.244, 5.661], [5.449, 5.414, 8.073], [9.769, 4.477, 8.29], [0.288, 3.91, 7.19], [2.596, 6.413, 5.784], [6.497, 0.343, 12.051], [10.462, 9.365, 5.382], [8.436, 10.214, 10.25], [6.982, 0.121, 6.797], [4.441, 4.47, 12.426], [3.736, 4.412, 9.895], [2.14, 1.703, 5.672], [9.685, 4.592, 12.237], [5.791, 5.43, 12.323], [4.805, 9.402, 8.597], [7.857, 9.764, 5.728], [8.775, 3.223, 8.639], [2.619, 8.932, 11.693], [8.753, 5.523, 7.6], [1.642, 5.239, 5.186], [2.483, 10.352, 12.455], [5.622, 3.816, 5.922], [9.032, 7.354, 5.765], [8.516, 5.862, 6.036], [7.93, 0.676, 11.458], [4.952, 2.414, 6.27], [0.988, 1.357, 10.294], [9.152, 8.893, 6.194], [4.192, 6.049, 5.765], [2.104, 0.169, 5.12], [2.278, 7.878, 5.079], [9.487, 4.816, 5.175], [2.484, 1.758, 9.76], [1.255, 0.591, 11.696], [5.515, 5.344, 6.437], [2.284, 7.912, 8.162], [5.302, 9.716, 10.066], [2.138, 6.531, 7.339], [2.01, 1.713, 7.308], [9.123, 10.456, 8.758], [1.923, 7.591, 11.193], [0.281, 4.193, 11.076], [7.733, 3.334, 9.851], [3.814, 0.082, 8.188], [1.738, 9.137, 7.265], [0.108, 4.958, 9.623], [8.13, 4.741, 10.541], [5.769, 5.805, 10.719], [3.963, 0.452, 12.1], [5.193, 10.01, 11.636], [0.465, 4.179, 5.6], [3.65, 2.209, 5.323], [5.381, 8.531, 12.228], [7.297, 10.105, 23.876], [2.049, 3.094, 23.893], [7.318, 8.519, 19.793], [2.049, 10.098, 23.881], [4.492, 6.591, 23.942], [1.903, 8.283, 19.798], [5.921, 3.094, 22.402], [9.736, 3.098, 23.939], [7.296, 3.101, 23.87], [0.676, 10.099, 22.41], [9.738, 6.601, 23.933], [2.981, 3.943, 18.254], [3.738, 7.434, 16.833], [8.556, 10.263, 19.798], [1.132, 2.912, 20.291], [6.704, 2.082, 16.233], [6.619, 4.932, 19.459], [2.048, 6.601, 23.892], [4.492, 3.089, 23.937], [0.678, 3.1, 22.419], [2.51, 1.142, 19.954], [8.846, 2.335, 19.423], [10.061, 4.849, 22.124], [4.785, 10.237, 18.248], [2.085, 8.346, 21.93], [9.897, 8.148, 16.062], [6.042, 10.075, 20.215], [4.128, 1.58, 18.852], [7.333, 8.348, 21.925], [9.112, 4.525, 17.283], [10.06, 8.35, 22.118], [1.024, 6.564, 20.319], [2.088, 4.851, 21.937], [8.591, 8.349, 23.507], [3.341, 1.341, 23.515], [7.202, 1.388, 19.789], [3.35, 9.761, 19.641], [7.335, 4.856, 21.921], [10.12, 0.954, 18.882], [4.492, 10.091, 23.94], [8.367, 5.331, 18.977], [9.738, 10.099, 23.933], [8.588, 1.349, 23.504], [7.332, 1.35, 21.918], [5.545, 6.567, 13.439], [6.352, 6.738, 20.324], [10.06, 1.352, 22.12], [4.805, 1.342, 22.118], [0.875, 10.216, 20.237], [7.282, 4.868, 12.724], [4.81, 4.845, 22.127], [3.34, 8.341, 23.515], [6.146, 3.102, 20.258], [2.995, 8.827, 15.303], [8.588, 4.849, 23.507], [1.644, 4.697, 19.517], [5.922, 10.095, 22.407], [0.358, 4.808, 18.144], [6.535, 0.794, 17.858], [3.605, 10.292, 16.701], [2.085, 1.354, 21.93], [4.808, 8.343, 22.124], [10.153, 3.962, 15.414], [7.298, 6.6, 23.886], [1.577, 1.307, 18.239], [0.679, 6.6, 22.415], [5.927, 6.595, 22.412], [3.344, 4.842, 23.52], [3.129, 2.352, 17.13], [5.314, 5.768, 18.048], [9.788, 10.138, 17.411], [4.676, 8.518, 14.458], [1.765, 4.303, 11.723], [4.815, 2.403, 16.088], [9.966, 6.817, 14.148], [8.819, 0.661, 12.864], [9.859, 2.268, 17.079], [8.557, 1.251, 14.282], [7.246, 3.564, 17.367], [1.611, 2.389, 15.763], [0.682, 7.256, 12.196], [8.368, 4.758, 11.897], [5.191, 7.874, 13.388], [7.85, 0.366, 15.29], [5.569, 8.259, 18.333], [0.661, 7.236, 13.599], [9.881, 8.625, 17.527], [3.477, 7.012, 19.245], [1.724, 7.566, 14.384], [10.084, 1.51, 14.677], [8.728, 8.049, 18.359], [4.514, 7.059, 18.074], [9.53, 6.935, 15.427], [0.766, 8.278, 18.119], [0.107, 2.576, 15.746], [7.76, 2.555, 14.395]]}, "structure_after_r2SCAN": {"cell_angstrom": [10.5, 10.5, 29.0], "elements": "Si O O Si O O O O O O O O O O Si O O O O Si O Si O Si O O O Si O O Si O Si Si O O O O O Si O O Si Si Si Si Si O O O O O O Si Si O O O Si Si Si Si O O O O O O Si Si O O O O Hf O O Hf Hf O O Hf O O O O O Hf Hf O O Hf Hf O O Hf O O O O O Hf O O O Hf Hf Hf O O Hf O O O Hf O O O O O O O O Hf O Hf Hf Hf Hf O O O O O O O O Hf Hf Hf Hf O O O O O O O O P O O O B B O O B P O O O O P B O P O", "tags": "100111110011010010000000101011011001100100010100000110010011110011111001221221222221111112221121211121212221121212221122112211212111221212221111111111111111111111111111", "positions_angstrom": [[5.289, 4.739, 9.512], [6.033, 1.217, 6.094], [3.886, 8.082, 8.41], [3.245, 4.812, 11.358], [0.131, 2.59, 10.711], [8.732, 5.91, 15.977], [0.065, 0.544, 9.174], [6.189, 3.384, 9.508], [4.447, 2.524, 7.821], [1.002, 2.716, 5.058], [2.197, 10.093, 14.015], [7.992, 2.134, 10.89], [8.086, 0.843, 7.78], [1.519, 7.78, 9.59], [3.244, 1.565, 8.351], [6.092, 9.52, 7.626], [3.081, 6.414, 11.286], [9.304, 9.105, 7.829], [6.905, 5.936, 5.823], [1.547, 9.244, 5.661], [5.449, 5.414, 8.073], [9.769, 4.477, 8.29], [0.288, 3.91, 7.19], [2.596, 6.413, 5.784], [6.449, 0.423, 11.992], [10.462, 9.365, 5.382], [8.381, 10.152, 10.195], [6.982, 0.121, 6.797], [4.441, 4.431, 12.422], [3.756, 4.34, 9.882], [2.14, 1.703, 5.672], [9.69, 4.511, 12.233], [5.803, 5.368, 12.31], [4.805, 9.402, 8.597], [7.857, 9.764, 5.728], [8.783, 3.215, 8.613], [2.627, 8.836, 11.705], [8.753, 5.523, 7.6], [1.642, 5.239, 5.186], [2.447, 10.259, 12.448], [5.622, 3.816, 5.922], [9.032, 7.354, 5.765], [8.516, 5.862, 6.036], [7.903, 0.63, 11.39], [4.952, 2.414, 6.27], [0.992, 1.315, 10.282], [9.152, 8.893, 6.194], [4.192, 6.049, 5.765], [2.104, 0.169, 5.12], [2.278, 7.878, 5.079], [9.487, 4.816, 5.175], [2.486, 1.734, 9.765], [1.246, 0.499, 11.655], [5.515, 5.344, 6.437], [2.284, 7.912, 8.162], [5.264, 9.694, 10.08], [2.138, 6.531, 7.339], [2.01, 1.713, 7.308], [9.111, 10.444, 8.744], [1.925, 7.521, 11.148], [0.294, 4.148, 11.072], [7.752, 3.306, 9.832], [3.814, 0.082, 8.188], [1.738, 9.137, 7.265], [0.116, 4.927, 9.629], [8.139, 4.704, 10.54], [5.777, 5.75, 10.712], [3.935, 0.367, 12.164], [5.192, 9.993, 11.646], [0.465, 4.179, 5.6], [3.65, 2.209, 5.323], [5.51, 8.535, 12.241], [7.238, 9.891, 23.684], [1.99, 2.88, 23.702], [7.262, 8.301, 19.613], [1.99, 9.885, 23.69], [4.433, 6.377, 23.751], [1.838, 8.068, 19.606], [5.862, 2.88, 22.21], [9.677, 2.884, 23.748], [7.237, 2.888, 23.678], [0.617, 9.886, 22.218], [9.679, 6.387, 23.742], [2.934, 3.71, 18.113], [3.668, 7.204, 16.662], [8.499, 10.072, 19.635], [1.049, 2.682, 20.095], [6.64, 1.87, 16.068], [6.568, 4.715, 19.278], [1.99, 6.387, 23.7], [4.433, 2.875, 23.746], [0.619, 2.887, 22.227], [2.473, 0.914, 19.773], [8.762, 2.153, 19.249], [10.002, 4.635, 21.932], [4.736, 10.011, 18.076], [2.026, 8.133, 21.738], [9.786, 8.016, 15.88], [5.982, 9.85, 20.026], [4.1, 1.354, 18.695], [7.274, 8.135, 21.733], [9.05, 4.339, 17.121], [10.0, 8.136, 21.926], [0.95, 6.363, 20.131], [2.029, 4.638, 21.745], [8.532, 8.136, 23.315], [3.282, 1.128, 23.323], [7.131, 1.179, 19.595], [3.294, 9.534, 19.458], [7.276, 4.643, 21.729], [10.073, 0.792, 18.75], [4.433, 9.878, 23.748], [8.304, 5.161, 18.792], [9.679, 9.886, 23.741], [8.529, 1.135, 23.312], [7.273, 1.136, 21.726], [5.572, 6.527, 13.404], [6.288, 6.527, 20.139], [10.001, 1.138, 21.928], [4.746, 1.128, 21.927], [0.822, 10.002, 20.058], [7.286, 4.792, 12.72], [4.751, 4.632, 21.936], [3.282, 8.127, 23.324], [6.084, 2.888, 20.078], [2.898, 8.651, 15.214], [8.529, 4.635, 23.315], [1.588, 4.484, 19.341], [5.863, 9.881, 22.216], [0.304, 4.605, 17.975], [6.478, 0.571, 17.673], [3.492, 10.114, 16.591], [2.026, 1.14, 21.738], [4.749, 8.129, 21.933], [10.097, 3.779, 15.246], [7.239, 6.386, 23.694], [1.544, 1.086, 18.069], [0.62, 6.386, 22.224], [5.868, 6.382, 22.221], [3.285, 4.628, 23.328], [3.087, 2.129, 16.969], [5.252, 5.541, 17.867], [9.744, 9.984, 17.266], [4.597, 8.445, 14.387], [1.779, 4.256, 11.714], [4.761, 2.181, 15.912], [9.882, 6.672, 13.994], [8.815, 0.481, 12.764], [9.851, 2.114, 16.955], [8.544, 1.046, 14.184], [7.191, 3.351, 17.195], [1.58, 2.251, 15.613], [0.659, 7.133, 12.092], [8.377, 4.694, 11.896], [5.219, 7.832, 13.353], [7.828, 0.144, 15.165], [5.496, 8.03, 18.152], [0.596, 7.076, 13.484], [9.816, 8.47, 17.349], [3.4, 6.775, 19.06], [1.647, 7.38, 14.291], [10.065, 1.3, 14.588], [8.674, 7.875, 18.179], [4.449, 6.828, 17.899], [9.448, 6.782, 15.272], [0.707, 8.088, 17.911], [0.076, 2.412, 15.608], [7.747, 2.35, 14.276]]}, "run_times": ["melt and quench of 2 cells with the learned potential PET-MAD, 64 runs (168 atoms): 2,124 to 6,098 s each on 4 vCPUs (AMD EPYC, Intel Xeon).", "r²SCAN relaxation, 128 runs (168 atoms): 118 to 1,279 s each on 16 vCPUs (AMD EPYC, Intel Xeon).", "HSE06 single point, 4 runs (168 atoms): 417 to 1,063 s each on 16 vCPUs (AMD EPYC, Intel Xeon)."]}